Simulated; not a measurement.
{"formula": "FeVO3", "space_group": "P2_1/c", "property": "electric field gradients and quadrupole couplings", "method": {"name": "r²SCAN+U (U = 2.5 eV on Fe and 1 eV on V)", "program": "dft", "known_error": "In our tests on 74 crystals, none a known magnet or with a U, 83 quadrupole couplings lay typically 10% from the measured ones, but small ones can be far off, and in four salts with nearly degenerate d orbitals Fe's Mössbauer splittings were mostly 1.6 to 3 times too large."}, "notes": ["The gradients are for atoms at rest. Vzz is the tensor's principal value of largest size. A coupling is the size of eQVzz/h, for the isotope's tabulated quadrupole moment Q (Stone, IAEA, INDC(NDS)-0833, 2021). A site's number counts its element's sites in the structure's order.", "The gradients are those of the magnetic state, whose order, uneven filling of the orbitals or slight distortion can give a site a gradient or an asymmetry that the structure's symmetry forbids. Where it makes a site's atoms differ, the largest is given. An NQR line leaves out the hyperfine field of that order, which would split it.", "The remaining notes are on the crystal's structure and ground state.", "In our tests on oxides, the gap in r²SCAN with a U missed measured ones by 0.5 eV on average, and was about as often too wide as too narrow.", "r²SCAN+U can choose the wrong magnetic order, or give one to a crystal that really has none."], "caution": "Some of these results are doubtful; see the notes after them.", "values": {"sites": {"Fe": {"Vzz_1e21_V_per_m2": 12.8, "asymmetry": 0.39}, "V": {"Vzz_1e21_V_per_m2": 3.78, "asymmetry": 0.4, "Vzz_axis": "at 13° to its shortest bond (to O)", "isotope": "51V", "quadrupole_coupling_size_MHz": 4.76, "highest_NQR_line_MHz": 1.0}, "O1": {"Vzz_1e21_V_per_m2": 2.35, "asymmetry": 0.33, "isotope": "17O", "quadrupole_coupling_size_MHz": 1.45, "highest_NQR_line_MHz": 0.427}, "O2": {"Vzz_1e21_V_per_m2": 2.6, "asymmetry": 0.92, "isotope": "17O", "quadrupole_coupling_size_MHz": 1.61, "highest_NQR_line_MHz": 0.431}, "O3": {"Vzz_1e21_V_per_m2": 1.8, "asymmetry": 0.95, "isotope": "17O", "quadrupole_coupling_size_MHz": 1.11, "highest_NQR_line_MHz": 0.297}}}, "structure": {"cell": {"a": 6.057, "b": 5.113, "c": 6.966, "beta": 98.2}, "sites": [["Fe", "4e", 0.201, 0.2258, 0.2371], ["V", "4e", 0.3817, 0.7509, 0.4094], ["O", "4e", 0.1164, 0.6412, 0.8346], ["O", "4e", 0.2973, 0.0953, 0.9929], ["O", "4e", 0.438, 0.5682, 0.1626]], "relaxed_in": "r²SCAN+U (U = 2.5 eV on Fe and 1 eV on V)", "starting_structure": "a calculated one from the Open Quantum Materials Database"}, "ground_state": {"method": "r²SCAN+U", "program": "dft", "energy_above_hull_meV_per_atom": 34, "magnetic_order": "antiferromagnetic"}, "notes_on_the_results": {"notes": ["By Löwdin's projections, V's d orbitals hold 3.21 electrons, and dxy + dx²−y² − (dxz + dyz)/2 − dz² is +0.45, with z along the axis of Vzz. These counts move charge from anions to cations, so they compare only between sites with like neighbours, and to about 0.03 electron. A positive imbalance makes Vzz more positive, but uneven p orbitals, which aren't counted, often outweigh it.", "Where the asymmetry is near 1, Vzz's sign and axis say little.", "The remaining notes are on the crystal's structure and ground state.", "The crystal lies 34 meV per atom above another structure of this formula, one built by analogy with a form of FeCrO₃, in space group R-3.", "The electrons with a U may settle in several states, and this is the lowest that a search found in this cell."]}, "run_times": {"this_property": ["r²SCAN+U single point with electric field gradients (40 atoms, 96 k-points, spin-polarised): 1.9 min on 16 vCPUs (AMD EPYC).", "r²SCAN+U single point (40 atoms, 96 k-points, spin-polarised): 2.3 min on 16 vCPUs (AMD EPYC).", "Together these used 67 vCPU-minutes."]}}